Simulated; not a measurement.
{"formula": "Ba2AgMoO6", "space_group": "C2/m", "property": "effective masses", "method": {"name": "r²SCAN without spin–orbit coupling or phonons, as the bare bands' conductivity masses, averaged over each edge's carriers at 300 K", "program": "The DFT code and BoltzTraP2 26.3.1", "known_error": "Our tests don't cover masses that fail their checks, or that are from a gap under 0.1 eV."}, "notes": ["Carrier masses, by BoltzTraP2 on the DFT code's bands in r²SCAN without spin–orbit coupling, whose gap is 0.08 eV. They are averaged over the carriers in all of a band edge's valleys at 300 K, with one relaxation time. The figures in these notes are only a guide, and aren't given as values.", "The remaining notes are on the crystal's structure and ground state.", "r²SCAN can choose the wrong magnetic order, or give one to a crystal that really has none."], "caution": "Some of these results are doubtful; see the notes after them.", "values": {"electron_mass_mₑ": null, "hole_mass_mₑ": null}, "structure": {"cell": {"a": 10.015, "b": 5.966, "c": 6.039, "beta": 126.84}, "sites": [["Ag", "2a", 0, 0, 0], ["Ba", "4i", 0.2503, 0, 0.7514], ["Mo", "2d", 0, 0.5, 0.5], ["O", "4i", 0.2613, 0, 0.2173], ["O", "8j", 0.0226, 0.2743, 0.3005]], "relaxed_in": "r²SCAN", "starting_structure": "a calculated one from the Alexandria database"}, "ground_state": {"method": "r²SCAN", "program": "dft", "energy_above_hull_meV_per_atom": 66, "magnetic_order": "antiferromagnetic"}, "notes_on_the_results": {"notes": ["Electrons: 0.74 mₑ at 5° from c, 0.86 along b and 0.88 at 5° from the normal to the bc plane, with a harmonic mean of 0.82. Their density-of-states mass, with all bands and valleys, is 1.46 mₑ. At the edge's own wavevector, the next band of its spin lies 2.17 eV higher. Among the states within 0.1 eV of the edge, that vertical distance falls to about 1.99 eV.", "Holes: 0.48 mₑ along c, 0.50 along b and 9.04 normal to the bc plane, with a harmonic mean of 0.72. Their density-of-states mass, with all bands and valleys, is 3.09 mₑ. At the edge's own wavevector, the next band of its spin lies 0.96 eV lower. Among the states within 0.1 eV of the edge, that vertical distance falls to about 0.18 eV.", "The magnetic cell is twice as large as the crystal's primitive cell. That folds the bands, so the next band can be the same one, brought from another wavevector.", "With a gap under 0.1 eV the masses are unsure, since a slight error in the levels could close it, or change a light mass greatly.", "The remaining notes are on the crystal's structure and ground state.", "Against the structure on which the magnetic orders were first compared, the lowest one's relaxation strains the crystal by up to 1.7% and shifts atoms by up to 0.04 Å.", "Without a U, the gap in r²SCAN of a compound with moments on an open d shell can be several times too narrow."]}, "run_times": {"this_property": ["r²SCAN single point with band energies, 6 runs (20 atoms, 288 k-points, spin-polarised): from 32 s (bands at 26 k-points) to 93 s (bands at 320 k-points) on 16 vCPUs (AMD EPYC), summing to 5.5 min.", "BoltzTraP2, band interpolation and Boltzmann transport (20 atoms, 6 bands, 592 irreducible k-points): 31 s on 4 vCPUs (AMD EPYC).", "Together these used 91 vCPU-minutes."]}}